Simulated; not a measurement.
{"formula": "MgCrF6", "space_group": "R-3", "property": "lattice thermal conductivity", "of": {"temperature_K": 300}, "method": {"name": "the phonons' Boltzmann equation with three-phonon, four-phonon and isotope scattering but none by spins, and wave-like tunnelling between branches, on forces from r²SCAN+U", "program": "The DFT code, phono3py 4.13 and FourPhonon 1.3, with our own scripts for the force constants", "known_error": "In our test of r²SCAN near 300 K on 44 crystals that are bonded in three dimensions, it lay typically 13% above single crystals' measured values and 50% above polycrystals', and one in ten was off by a factor of 2. None of those was a metal or a magnet, or held hydrogen."}, "notes": ["Those differ slightly, which adds to the error of any difference between the runs, and can by itself fail a check.", "The conductivity is a mean over directions, for the perfect lattice as it is at 0 K, whether or not that survives to this temperature.", "The force constants were fitted to the forces in 170 randomly displaced supercells, with Born charges found by perturbation theory with PBEsol+U, on the crystal as relaxed in that, with a U of 2.8 eV on Cr.", "The forces are those of the ferromagnetic state that was calculated, at 0 K. Heat that the spins carry is left out, and so is their scattering of phonons. That scattering would lower the lattice's part, above all where the spins are disordered. In our test at 300 K, MnF₂, MnO and MnTe, and NiO and Fe₂O₃ with a U, came out at 0.7 to 1.4 times their measured conductivities, but Cr₂O₃ at 3.4 times.", "The strongest bonds set the cubic forces' share, which says little of a loosely held atom.", "The carriers' medians are weighted by the heat that each mode carries, and that of the free path needn't be the product of the other two. These medians follow whichever modes still carry the heat, so more scattering can raise them.", "Branches are counted from the lowest at each wavevector.", "The phonons' mesh has 1,089 wavevectors, and a listed mode's share of the heat is that of all its equivalent wavevectors together. The modes nearest Γ also stand for the longer waves that the mesh misses, so their shares, and those of the lowest frequencies, depend on the mesh.", "Tunnelling between branches is in the conductivity, and is left out of the shares of the heat and of the medians.", "The grains' walls are taken to scatter every phonon. The values by axis within one grain have the bulk crystal's tunnelling.", "The heat capacity and the diffusivity too are the vibrations' alone.", "Wavevectors q are in the reciprocal axes of the conventional cell.", "The remaining notes are on the crystal's structure and ground state.", "In our tests on five chlorides and bromides, the gap in r²SCAN with a U was up to 1.5 eV too narrow. We have tested no fluoride, whose gap may be several eV too narrow.", "r²SCAN+U can choose the wrong magnetic order, or give one to a crystal that really has none."], "values": {"conductivity_W_per_m_K": 6.5, "conductivity_by_axis_W_per_m_K": {"a": 5.8, "b": 5.8, "c": 7.9}, "isotopically_pure_conductivity_W_per_m_K": 6.5, "conductivity_in_100_nm_grains_W_per_m_K": 5.2, "conductivity_by_axis_within_one_100_nm_grain_W_per_m_K": {"a": 4.8, "b": 4.8, "c": 6.2}, "frequency_below_which_heat_is_carried_in_100_nm_grains_cm-1": {"50%": 89, "90%": 322}, "percent_of_heat_by_the_lowest_three_branches_in_100_nm_grains": 74, "lattice_thermal_diffusivity_mm2_per_s": 2.3, "isochoric_heat_capacity_MJ_per_m3_K": 2.77, "heat_carriers": {"median_free_path_nm": 18, "median_speed_km_per_s": 3.0, "median_lifetime_ps": 5.3, "percent_of_heat_capacity_that_carries_half_the_heat": 2.4}, "frequency_below_which_heat_is_carried_cm-1": {"50%": 79, "90%": 298}, "percent_of_heat_by_frequency_cm-1": {"0 to 50": 24, "50 to 100": 44, "100 to 150": 14, "150 to 200": 3, "200 to 250": 2, "250 to 300": 2, "300 to 350": 4, "350 to 400": 2, "over 400": 3}, "percent_of_heat_by_branch": {"1": 35, "2": 28, "3": 16, "4": 2, "5": 2, "6": 2, "7 to 24": 15}, "modes_that_carry_the_most_heat": [{"branch": 1, "at": "q = (1/11, 0, 0)", "equivalent_wavevectors": 6, "frequency_cm-1": 23, "speed_km_per_s": 4.0, "lifetime_ps": 33, "percent_of_heat": 3.4}, {"branch": 2, "at": "q = (1/11, 0, 0)", "equivalent_wavevectors": 6, "frequency_cm-1": 25, "speed_km_per_s": 4.2, "lifetime_ps": 24, "percent_of_heat": 2.6}, {"branch": 3, "at": "q = (1/11, 0, 0)", "equivalent_wavevectors": 6, "frequency_cm-1": 35, "speed_km_per_s": 5.7, "lifetime_ps": 12, "percent_of_heat": 2.4}, {"branch": 2, "at": "q = (0, 1/11, 1/3)", "equivalent_wavevectors": 6, "frequency_cm-1": 35, "speed_km_per_s": 3.9, "lifetime_ps": 21, "percent_of_heat": 2.1}, {"branch": 3, "at": "q = (0, 0, 1/3)", "equivalent_wavevectors": 2, "frequency_cm-1": 46, "speed_km_per_s": 5.4, "lifetime_ps": 24, "percent_of_heat": 2.1}, {"branch": 3, "at": "q = (1/11, 0, 1/3)", "equivalent_wavevectors": 6, "frequency_cm-1": 56, "speed_km_per_s": 4.9, "lifetime_ps": 8.8, "percent_of_heat": 1.4}, {"branch": 1, "at": "q = (1/11, 0, 1/3)", "equivalent_wavevectors": 6, "frequency_cm-1": 28, "speed_km_per_s": 2.6, "lifetime_ps": 27, "percent_of_heat": 1.2}, {"branch": 2, "at": "q = (1/11, 1/11, 1/3)", "equivalent_wavevectors": 6, "frequency_cm-1": 46, "speed_km_per_s": 4.3, "lifetime_ps": 13, "percent_of_heat": 1.2}], "heat_capacity_weighted_anharmonic_linewidth_percent_of_frequency": 2.5, "cubic_forces_at_classical_thermal_displacements_percent_of_harmonic": 18, "four_phonon_percent_of_heat_carrying_phonons_scattering": 13, "tunnelling_percent_of_conductivity": 7}, "structure": {"cell": {"a": 5.019, "c": 13.201}, "sites": [["Mg", "3a", 0, 0, 0], ["Cr", "3b", 0, 0, 0.5], ["F", "18f", 0.0164, 0.3967, 0.2468]], "relaxed_in": "r²SCAN+U (U = 1 eV on Cr)", "starting_structure": "a measured one from the Crystallography Open Database"}, "ground_state": {"method": "r²SCAN+U", "program": "dft", "energy_above_hull_meV_per_atom": 0, "magnetic_order": "ferromagnetic"}, "notes_on_the_results": {"notes": ["The conductivity would be 15% higher without four-phonon scattering, and unchanged in the relaxation-time approximation.", "Our own correction for the longest sound waves, which phono3py's mesh samples poorly, gives 8% of the conductivity.", "Tunnelling isn't calculated again for the mean values without four-phonon scattering, with one isotope of each element and in grains, but is held at 0.43 W/(m K).", "By the fitted force constants, the lowest optical mode at Γ is 120 cm⁻¹, with 100% of its kinetic energy on F; and the lowest mode of the waves that double the cell, at q = (0, 1/2, 1), is 80 cm⁻¹, with 53% of its kinetic energy on F, 32% on Cr and 15% on Mg.", "A separate calculation of its harmonic spectrum, by frozen waves, found no imaginary mode at its own wavevectors."]}, "run_times": {"this_property": ["Drawing of randomly displaced supercells: 1 s on 4 vCPUs (Intel Xeon).", "r²SCAN+U single point, 172 runs (spin-polarised): from 13 s (24 atoms, 24 k-points) to 2.3 min (40 atoms, 50 k-points) on 16 vCPUs, summing to 1.8 h.", "r²SCAN+U single point, 2 runs (40 atoms, spin-polarised): 4.2 min (12 k-points) and 7.4 min (16 k-points) on 16 vCPUs (AMD EPYC).", "PBEsol+U single point, 6 runs (8 atoms, spin-polarised): from 5 s (98 k-points) to 12 s (432 k-points) on 4 vCPUs (AMD EPYC), summing to 46 s.", "PBEsol+U search for the lowest filling of the orbitals, 2 runs (8 atoms, 3×3×3 k-mesh, spin-polarised, light settings): 2 to 13 s each on 4 vCPUs (AMD EPYC).", "PBEsol+U relaxation (8 atoms, 6×6×6 k-mesh, spin-polarised, 7 steps): 17 s on 4 vCPUs (AMD EPYC).", "PBEsol+U single point with band energies (8 atoms, 432 k-points, bands at 247 k-points, spin-polarised): 8 s on 16 vCPUs (AMD EPYC).", "PBEsol+U single point with band energies (8 atoms, 432 k-points, bands at 28 k-points, spin-polarised): 12 s on 4 vCPUs (AMD EPYC).", "PBEsol+U DFPT permittivity and Born charges with their ground state (8 atoms, 6×6×6 k-mesh, 6×6×6 k-mesh for the field's response in a reduced basis, 10×10×10 k-mesh for the sum of the electric susceptibility, spin-polarised): 1.7 min on 16 vCPUs (AMD EPYC).", "phono3py and FourPhonon, phonon Boltzmann transport with three-phonon scattering and randomly sampled four-phonon processes, after a fit of force constants to given forces (8 atoms, 1,089 three-phonon q-points): 3.4 min on 16 vCPUs (AMD EPYC).", "Together these used 33 vCPU-hours."]}}